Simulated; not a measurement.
{"formula": "Sm4Mg3Co2", "space_group": "P2/m", "property": "Bader charges", "method": {"name": "r²SCAN, with Bader's analysis of the density", "program": "our DFT code", "known_error": "In our tests on ten compounds of lanthanides with 4f in the core, our DFT code's charge on the lanthanide was 0.03 to 0.08 e higher than VASP's, and no other element's differed by more."}, "notes": ["Sites are numbered by element in the order of the structure's list, and are given only where an element's atoms differ by 0.05 e or more.", "A Bader charge is not an oxidation state: in a salt it's usually smaller, and in an alloy it also counts how the atoms share the space.", "Our own script averages the atoms' charges, and gives any maximum of the density on a bond between two like atoms of a non-metal or metalloid to those atoms.", "Electrons between the atoms, as in an electride, count as an atom's unless the density has a maximum there.", "The remaining notes are on the crystal's structure and ground state.", "Sm is calculated as trivalent, with its 4f electrons held in the core, so their moment and levels are left out. Its PAW file is pslibrary's, regenerated with an added f projector that was set by agreement with VASP.", "r²SCAN puts the magnetic metals Cr, Fe and Co too low in energy beside many of their compounds, so one that has been made can seem unstable, most of all where that element is among its competing phases.", "r²SCAN can give a metal moments that are too large, or that the real one lacks, and can choose the wrong order."], "caution": "The crystal's structure or ground state is in some doubt; see the notes after the results.", "values": {"mean_charges_e": {"Sm": 0.92, "Mg": -0.03, "Co": -1.79}, "charges_of_unlike_sites_e": {"Sm1": 0.73, "Sm2": 1.11, "Mg1": 0.24, "Mg2": -0.17}, "mean_basin_volumes_Å3": {"Sm": 25.1, "Mg": 24.3, "Co": 26.4}}, "structure": {"cell": {"a": 7.696, "b": 3.686, "c": 8.446, "beta": 109.19}, "sites": [["Sm", "2m", 0.093, 0, 0.7216], ["Sm", "2m", 0.393, 0, 0.1809], ["Mg", "1b", 0, 0.5, 0], ["Mg", "2n", 0.2967, 0.5, 0.5022], ["Co", "2n", 0.3531, 0.5, 0.8993]], "relaxed_in": "r²SCAN", "starting_structure": "a calculated one from the Materials Project"}, "ground_state": {"method": "r²SCAN", "program": "our DFT code", "energy_above_hull_meV_per_atom": 18, "magnetic_order_without_4f_moments": "antiferromagnetic", "kind_of_order_is_decided_in_this_method": false}, "notes_on_the_results": {"notes": ["The remaining notes are on the crystal's structure and ground state.", "The magnetic order is undecided, since the lowest states are too close to rank with confidence."]}, "run_times": {"this_property": ["Our DFT code, r²SCAN single point with Bader charges (18 atoms, 210 k-points, spin-polarised): 65 s on 16 vCPUs (AMD EPYC)."]}}